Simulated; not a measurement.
{"formula": "Cs2PbMnF6", "space_group": "Fm-3m", "property": "relaxed structure and formation energy", "method": {"name": "r²SCAN+U (U = 1.7 eV on Mn)", "program": "dft", "known_error": "On oxides and halides with a U in our tests, it missed measured formation enthalpies by 0.03 eV per atom and volumes by 1% on average. Its competing phases and elements may have used any of our builds. Put on one zero, their energies agreed within 0.13 meV per atom in nine of ten, but about one magnetic run in fifty ended in another state."}, "notes": ["A learned potential took the relaxation's first steps, and DFT finished it. No distortion of lower symmetry was looked for, except any that an order of spins or orbitals brings, so the crystal may be unstable against one.", "The values with spin–orbit coupling rest on a further run, with no atom moved and the spins started along c. All the others leave it out. In our tests on four compounds of Pb, formation energies lay 0.12 eV per atom below measured enthalpies on average without the coupling, and 0.03 below with it.", "The hull is built from a list of measured and predicted phases of these elements, in the same method. Most of those were relaxed by a learned potential and then loosely by DFT, which in a few left the potential's cell as it was.", "The energies of the metals with a U, and of O₂, F₂ and Cl₂, each have a shift that is fitted to measured formation enthalpies.", "In our tests on fluorides of Cr and Co, the method favoured the metal's higher valence by about 0.2 eV per metal atom, which bears on the energy above the hull.", "The formation energy is relative to bcc Cs, fcc Pb, Mn's fitted energy and F₂'s fitted energy.", "Our list of phases has no other structure of this formula, so none was compared.", "Its gap is called direct or indirect in the zone of the magnetic cell, which is twice as large as the crystal's primitive cell and folds its bands.", "In our tests on five chlorides and bromides, the gap in r²SCAN with a U was up to 1.5 eV too narrow. We have tested no fluoride, whose gap may be several eV too narrow.", "With spin–orbit coupling a gap in r²SCAN+U is usually too narrow, so it needn't be nearer the real one than the gap without.", "r²SCAN+U can choose the wrong magnetic order, or give one to a crystal that really has none."], "structure": {"cell": {"a": 9.131}, "sites": [["Cs", "8c", 0.25, 0.25, 0.25], ["Pb", "4a", 0, 0, 0], ["Mn", "4b", 0.5, 0.5, 0.5], ["F", "24e", 0.2671, 0, 0]], "relaxed_in": "r²SCAN+U (U = 1.7 eV on Mn)", "before_relaxation": {"source": "a guess, made by putting other elements into another crystal's structure, and relaxing or resizing it with learned potentials", "space_group": "Fm-3m", "cell": {"a": 9.11}, "sites": [["Cs", "8c", 0.25, 0.25, 0.25], ["Pb", "4a", 0, 0, 0], ["Mn", "4b", 0.5, 0.5, 0.5], ["F", "24e", 0.2676, 0, 0]]}}, "values": {"formation_energy_eV_per_atom": -2.879, "energy_above_hull_meV_per_atom": 0, "band_gap_eV": 3.97, "gap_is_direct": false, "least_direct_gap_eV": 4.14, "density_g_per_cm3": 5.6, "volume_Å3_per_atom": 19.03, "magnetic_order": "antiferromagnetic", "kind_of_order_is_decided_in_this_method": true, "net_moment_μB_per_formula_unit": 0.0, "formation_energy_with_spin_orbit_eV_per_atom": -2.843, "band_gap_with_spin_orbit_eV": 3.17, "dimensions_of_bonding": 3, "is_polar": false, "nearest_neighbours_Å": {"Mn–F": 2.13, "Pb–F": 2.44, "Cs–F": 3.23}, "neighbours": {"Cs": "12 F at 3.23 Å [CsF₁₂ cuboctahedron]", "Pb": "6 F at 2.44 Å [PbF₆ octahedron]", "Mn": "6 F at 2.13 Å [MnF₆ octahedron]", "F": "1 Mn at 2.13 Å, 1 Pb at 2.44 Å (Mn–F–Pb 180°) and 4 Cs at 3.23 Å"}, "shortest_distances_of_other_pairs_Å": {"Cs–Pb": 3.95, "Cs–Mn": 3.95}, "lowest_mixture_of_other_formulas": [{"formula": "Cs2MnF4", "space_group": "I4/mmm", "share_of_atoms": 0.7, "formation_energy_eV_per_atom": -3.004, "structure_is_from": "the Materials Project"}, {"formula": "PbF2", "space_group": "Fm-3m", "share_of_atoms": 0.3, "formation_energy_eV_per_atom": -2.571, "structure_is_from": "the Materials Project"}], "energy_above_that_mixture_meV_per_atom": -5}, "notes_on_the_results": {"notes": ["Through its 6 F, Pb shares corners with 6 Mn. Through its 6 F, Mn shares corners with 6 Pb. That count leaves out Cs.", "The relaxed crystal is itself among the listed phases, one built by analogy with a form of Cs₂AgPbF₆.", "Occupations of the d shells' natural orbitals, out of 1 for each spin, with U = 1.7 eV on Mn: Mn, majority 1.00 × 3, 0.99 × 2 and minority 0.07 × 2, 0.02 × 3."]}, "run_times": {"relaxation_and_ground_state": ["The learned potential PET-OMat, first guess at the structure, which DFT may not use (10 atoms): 8 s on 4 vCPUs (AMD EPYC).", "r²SCAN+U single point, 5 runs (spin-polarised): from 9 s (10 atoms, 4×4×4 k-mesh, light settings) to 24 s (10 atoms, 6×6×6 k-mesh) on 4 vCPUs (Intel Xeon), summing to 73 s.", "r²SCAN+U single point (20 atoms, 108 k-points, spin-polarised): 13 s on 16 vCPUs (Intel Xeon).", "r²SCAN+U relaxation (10 atoms, 4×4×4 k-mesh, spin-polarised, 5 steps): 35 s on 4 vCPUs (Intel Xeon).", "r²SCAN+U single point with band energies, 3 runs (20 atoms, spin-polarised): from 10 s (25 k-points, bands at 11 k-points) to 26 s (108 k-points, bands at 44 k-points) on 16 vCPUs, summing to 48 s.", "r²SCAN+U+SOC single point with band energies, 2 runs (20 atoms, 25 k-points): 36 s (bands at 11 k-points) and 57 s (with a search for the band edges over many further k-points) on 16 vCPUs (Intel Xeon).", "Together these used 49 vCPU-minutes."]}}